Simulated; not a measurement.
{"formula": "Ag5Cu3F12", "space_group": "P-62m", "property": "magnetic moments under pressure", "method": {"name": "r²SCAN, from cells of slightly less and more volume with the shape and atoms relaxed, at 0 K", "program": "dft", "known_error": "In our tests of r²SCAN on three strongly magnetic metals, the net moment's fall with pressure was within 12% of the measured one in two of them, but three times too small in YFe₂, and in 29 crystals whose d ln m/d ln V was 1 or more, another meta-GGA found no magnetic order in half, and typically differed by a factor of two in the rest."}, "notes": ["The remaining notes are on the crystal's structure and ground state.", "Without a U, r²SCAN can turn an insulating oxide or halide with moments into a metal.", "r²SCAN can give a metal moments that are too large, or that the real one lacks, and can choose the wrong order."], "caution": "Some of these results are doubtful; see the notes after them.", "values": {"log_moment_slope_with_log_volume": 0.03, "hydrostatic_bulk_modulus_GPa": 73.3}, "structure": {"cell": {"a": 9.843, "c": 3.144}, "sites": [["Ag", "2c", "1/3", "2/3", 0], ["Ag", "3f", 0.2786, 0, 0], ["Cu", "3g", 0.6598, 0, 0.5], ["F", "3f", 0.53, 0, 0], ["F", "3f", 0.7936, 0, 0], ["F", "6k", 0.2201, 0.777, 0.5]], "relaxed_in": "r²SCAN", "starting_structure": "a calculated one from the Alexandria database"}, "ground_state": {"method": "r²SCAN", "program": "dft", "energy_above_hull_meV_per_atom": 8, "magnetic_order": "ferromagnetic", "kind_of_order_is_decided_in_this_method": false}, "notes_on_the_results": {"notes": ["With 2% less and more volume (steps of 0.02 in ln V), and the shape and atoms relaxed, in the same magnetic order, the pressure changes by +1.54 and −1.39 GPa, which is a bulk modulus of 73.3 GPa. Each 1% of volume changes a by 0.35% and c by 0.30%.", "The integral of the spin density's size, which is 0.21 μB per atom, changes by −0.07% when squeezed and by +0.07% when stretched, so d ln m/d ln V is 0.03. The net moment doesn't change.", "Its elastic constants didn't settle whether the structure is mechanically stable, and these results are for it with its symmetry kept.", "The remaining notes are on the crystal's structure and ground state.", "The magnetic order is undecided, since the lowest states are too close to rank with confidence."]}, "run_times": {"this_property": ["r²SCAN relaxation in a fixed cell, 5 runs (20 atoms, 400 k-points, spin-polarised): from 41 s (2 steps) to 83 s (4 steps) on 16 vCPUs (AMD EPYC), summing to 4.9 min."]}}